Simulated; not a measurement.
{"formula": "Sr4NCl5", "space_group": "C2/m", "property": "relaxed structure and formation energy", "method": {"name": "r²SCAN+rVV10", "program": "dft"}, "notes": ["A learned potential took the relaxation's first steps, and DFT finished it. No distortion of lower symmetry was looked for, except any that an order of spins or orbitals brings, so the crystal may be unstable against one.", "The hull is built from a list of measured and predicted phases of these elements, in the same method. Most of those were relaxed by a learned potential and then loosely by DFT, which in a few left the potential's cell as it was.", "A label such as Sr1 counts that element's sites, in the structure's order.", "The formation energy is relative to fcc Sr (ferromagnetic in r²SCAN+rVV10, unlike the real metal; the moments lower that metal by about 8 meV per Sr atom), N₂ molecules and Cl₂ molecules.", "Our list of phases has no other structure of this formula, so none was compared.", "The gap of a halide in r²SCAN+rVV10 is typically 25 to 35% too narrow, by our tests."], "structure": {"cell": {"a": 17.846, "b": 4.113, "c": 7.932, "beta": 107.95}, "sites": [["Sr", "4i", 0.1566, 0, 0.1129], ["Sr", "4i", 0.5005, 0, 0.2262], ["N", "2a", 0, 0, 0], ["Cl", "2c", 0, 0, 0.5], ["Cl", "4i", 0.3301, 0, 0.1392], ["Cl", "4i", 0.3313, 0, 0.6347]], "relaxed_in": "r²SCAN+rVV10", "before_relaxation": {"source": "a calculated one from the Alexandria database", "space_group": "C2/m", "cell": {"a": 18.116, "b": 4.175, "c": 8.134, "beta": 106.52}, "sites": [["Sr", "4i", 0.1537, 0, 0.1057], ["Sr", "4i", 0.499, 0, 0.2236], ["N", "2a", 0, 0, 0], ["Cl", "2c", 0, 0, 0.5], ["Cl", "4i", 0.33, 0, 0.1362], ["Cl", "4i", 0.3352, 0, 0.6503]]}}, "values": {"formation_energy_eV_per_atom": -2.37, "energy_above_hull_meV_per_atom": 89, "cohesive_energy_eV_per_atom": 4.28, "band_gap_eV": 2.58, "gap_is_direct": false, "least_direct_gap_eV": 2.6, "density_g_per_cm3": 3.25, "volume_Å3_per_atom": 27.69, "magnetic_order": "none", "dimensions_of_bonding": 3, "is_polar": false, "nearest_neighbours_Å": {"Sr–N": 2.66, "Sr–Cl": 2.83}, "neighbours": {"Sr1": "1 N at 2.66 Å and 5 Cl (2 at 2.83, 2 at 2.93 and 1 at 3.04 Å) [SrNCl₅ octahedron, angles 76 to 96°]", "Sr2": "2 N at 2.73 Å and 4 Cl (1 at 2.86, 1 at 2.90 and 2 at 2.99 Å) [SrN₂Cl₄ octahedron, angles 86 to 98°]", "N": "6 Sr (2 at 2.66 and 4 at 2.73 Å)", "Cl1": "4 Sr at 2.99 Å", "Cl2": "4 Sr (1 at 2.90, 2 at 2.93 and 1 at 3.04 Å)", "Cl3": "3 Sr (2 at 2.83 and 1 at 2.86 Å)"}, "shortest_distances_of_other_pairs_Å": {"Sr–Sr": 3.58}, "lowest_mixture_of_other_formulas": [{"formula": "SrCl2", "space_group": "Pnma", "share_of_atoms": 0.6, "formation_energy_eV_per_atom": -2.932, "structure_is_by_analogy": true}, {"formula": "Sr2NCl", "space_group": "R-3m", "share_of_atoms": 0.4, "formation_energy_eV_per_atom": -1.751, "structure_is_from": "the Materials Project"}], "energy_above_that_mixture_meV_per_atom": 89}, "notes_on_the_results": {"notes": ["Through its 1 N and 5 Cl, Sr1 shares edges with 8 Sr, and corners with 2 Sr (Sr–N/Cl–Sr 171 to 180°). Through its 2 N and 4 Cl, Sr2 shares edges with 8 Sr, and corners with 5 Sr (Sr–N/Cl–Sr 171 to 180°).", "The SrCl₂ in the mixture lies 9 meV per atom below a measured form, which is in space group Fm-3m (COD 1541509).", "No moments survive from a start with parallel spins.", "The band gap is indirect, from the zone-boundary point k = (0.5, 0.5, 0) to the zone-boundary point k = (1, 0, 0). The least direct gap lies at the zone-boundary point k = (0.5, 0.5, 0). Here k is in the reciprocal axes of the conventional cell."], "on_the_method": {"known_error": "On compounds with a large volume per atom in our tests, it missed measured formation enthalpies by 0.06 eV per atom and volumes by 1.7% on average. Its competing phases and elements may have used any of our builds. Put on one zero, their energies agreed within 0.13 meV per atom in nine of ten, but about one magnetic run in fifty ended in another state."}}, "run_times": {"relaxation_and_ground_state": ["The learned potential PET-MAD, first guess at the structure, which DFT may not use (10 atoms): 9 s on 4 vCPUs (AMD EPYC).", "r²SCAN+rVV10 single point (10 atoms, 36 k-points, spin-polarised): 12 s on 4 vCPUs (Intel Xeon).", "r²SCAN+rVV10 single point (10 atoms, 160 k-points): 14 s on 16 vCPUs (Intel Xeon).", "r²SCAN+rVV10 relaxation (10 atoms, 36 k-points, 6 steps): 6 s on 16 vCPUs (AMD EPYC).", "r²SCAN+rVV10 single point with band energies (10 atoms, 36 k-points, bands at 86 k-points): 4 s on 16 vCPUs (AMD EPYC).", "r²SCAN+rVV10 single point with band energies (10 atoms, 36 k-points, bands at 29 k-points): 6 s on 4 vCPUs (AMD EPYC).", "Together these used 8.2 vCPU-minutes."]}}